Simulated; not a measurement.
{"formula": "Ag2HgSnSe4", "space_group": "Pmn2_1", "property": "lattice thermal conductivity", "of": {"temperature_K": 600}, "method": {"name": "the phonons' Boltzmann equation with three-phonon, four-phonon and isotope scattering but none by electrons, and wave-like tunnelling between branches, on forces from r²SCAN+rVV10", "program": "The DFT code, phono3py 4.13 and FourPhonon 1.3, with our own scripts for the force constants", "known_error": "In our tests near 300 K, some in PBEsol, crystals that were too anharmonic for this method or had imaginary modes came out at 0.3 to 4 times the measured value."}, "notes": ["An element's sites are numbered in the order in which the structure lists them.", "The supercells' electrons are smeared by 0.2 eV, which weakens any anomaly that comes from the Fermi surface.", "Wavevectors q are in the reciprocal axes of the conventional cell.", "The values leave out spin–orbit coupling.", "The remaining notes are on the crystal's structure and ground state.", "r²SCAN+rVV10 puts Cu's and Ag's filled d levels too high, so such a compound's gap is typically 0.6 to 1.1 eV too narrow, and can close."], "caution": "Some of these results are doubtful; see the notes after them.", "values": {"conductivity_W_per_m_K": null}, "structure": {"cell": {"a": 8.386, "b": 7.45, "c": 7.073}, "sites": [["Ag", "4b", 0.2438, 0.1794, 0], ["Hg", "2a", 0, 0.3518, 0.4695], ["Sn", "2a", 0, 0.6678, 0.9791], ["Se", "2a", 0, 0.3489, 0.8529], ["Se", "2a", 0, 0.6828, 0.3408], ["Se", "4b", 0.2554, 0.1562, 0.3665]], "relaxed_in": "r²SCAN+rVV10", "starting_structure": "a measured one from the Crystallography Open Database"}, "ground_state": {"method": "r²SCAN+rVV10", "program": "dft", "energy_above_hull_meV_per_atom": 14, "magnetic_order": "none"}, "notes_on_the_results": {"notes": ["The conductivity isn't settled, since in displacements as large as thermal motion's at 600 K the cubic forces are 36.1% of the harmonic ones, and we trust force constants of the lattice at rest only up to 30%. The fitted force constants give no imaginary phonon.", "Its phonons' widths are on average 34.7% of their frequencies, counting none as over 100%, where we trust this perturbation theory only up to 8%. Without four-phonon scattering, whose calculated rates are unsure once they are so high, the mean width would be 11.1%. The solution itself came to 0.26 W/(m K), as a mean over directions. That and the figures below may be far off, and count as no values. In our tests, crystals that were too anharmonic mostly came out at 0.4 to 0.9 times their measured conductivities, but CuI at 4 times. The force constants were fitted to the forces in 86 randomly displaced supercells, without the long-range forces of Born charges, which need a gap.", "By direction, the solution came to 0.28 W/(m K) along a, 0.24 along b and 0.27 along c.", "In r²SCAN+rVV10 the crystal has no gap, or one of under 0.1 eV. Heat that electrons carry, which is most of a good metal's, is left out, and so is their scattering of phonons. In our test, InAs, InSb and black phosphorus, whose calculated gaps are under 0.1 eV, came within 13% of their measured conductivities. Cu, TiC and θ-TaN came within 15% of the lattice's part in published calculations that have that scattering, but W was 4 times as high. Al was about 2 to 3.5 times as high as published even without it. TiN, HfN, TaC and NbC, which were checked for their high values, were 4 to 9 times as high as published lattice parts.", "The heat capacity is 1.49 MJ/(m³ K). In displacements as large as classical thermal motion's, the cubic forces are 36% of the harmonic ones. The strongest bonds set that figure, which says little of a loosely held atom. Over all the modes, most of which carry little heat, the phonons' widths are on average 34.7% of their frequencies, and would be 11.1% without four-phonon scattering. Four-phonon collisions make 55% of the scattering of those that carry the heat.", "Half of the heat is carried by phonons below 48 cm⁻¹, and nine tenths below 86, in a spectrum that reaches 241 and whose widest gap runs from 110 to 136. Half is carried by free paths of over 0.72 nm, in modes that hold 1.6% of the heat capacity. Half is carried by phonons that are faster than 1.2 km/s, and half by those that live longer than 0.47 ps. These medians follow whichever modes still carry the heat, so more scattering can raise them.", "By frequency, in steps of 10 cm⁻¹ from zero, the shares of the heat are 17, 17, 9, 3, 5, 6, 12, 16, 8 and 3%, with 5% above 100. By branch, counted from the lowest at each wavevector, the first 6 carry 12, 15, 3, 2, 1 and 4%, and the other 42 together 63%.", "These are the 8 modes with the largest shares of the heat on this mesh of 441 wavevectors, each with its number of equivalent wavevectors, its frequency, speed and lifetime, and their joint share: branch 1 at q = (1/7, 0, 0), ×2, 6 cm⁻¹, 1.0 km/s, 21 ps, 4.1%; branch 2 at q = (1/7, 0, 0), ×2, 7 cm⁻¹, 1.2 km/s, 13 ps, 3.6%; branch 1 at q = (1/7, 0, 1/9), ×4, 9 cm⁻¹, 1.2 km/s, 7.2 ps, 3.1%; branch 2 at q = (0, 1/7, 0), ×2, 8 cm⁻¹, 1.1 km/s, 9.3 ps, 2.5%; branch 6 at q = (0, 1/7, 0), ×2, 19 cm⁻¹, 2.5 km/s, 1.9 ps, 2.4%; branch 2 at q = (1/7, 1/7, 0), ×4, 10 cm⁻¹, 1.1 km/s, 4.8 ps, 2.0%; branch 2 at q = (0, 0, 1/9), ×2, 6 cm⁻¹, 1.1 km/s, 7.7 ps, 1.6%; branch 4 at q = (1/7, 0, 0), ×2, 17 cm⁻¹, 2.2 km/s, 1.3 ps, 1.1%. The modes nearest Γ also stand for the longer waves that the mesh misses, so their shares, and those of the lowest frequencies, depend on the mesh. The four-phonon rates are sampled at random, so the lifetime and share of a mode that is scattered mostly that way can be far off.", "It would be 36% higher without four-phonon scattering, the same with one isotope of each element, and the same by relaxation times, which treat every collision as resisting the flow. Tunnelling between modes gives 84% of it, or 0.22 W/(m K), which is left out of the shares of the heat above. In grains of 100 nm, whose walls scatter every phonon, it is 0.26 W/(m K), or 100% as much. Of the heat in those grains, tunnelling aside, half is carried below 51 cm⁻¹ and nine tenths below 86, and the lowest three branches carry 27%. With the bulk crystal's tunnelling, the conductivity within such a grain is 0.28 W/(m K) along a, 0.24 along b and 0.27 along c. Tunnelling isn't calculated again for the mean values without four-phonon scattering, with one isotope of each element and in grains, but is held at 0.22 W/(m K).", "By the fitted force constants, the lowest optical mode at Γ is 8 cm⁻¹, moving the atoms mostly along a, with 40% of its kinetic energy on Hg, 36% on Ag and 22% on Se; and the lowest mode of the waves that double the cell, at q = (0, 1/2, 0), is 13 cm⁻¹, moving the atoms mostly along a, with 61% of its kinetic energy on Hg, 20% on Se (16% on Se3) and 12% on Ag. Under 40 cm⁻¹ the fit can be off by tens of cm⁻¹, and can hide a weak instability.", "At 600 K its phonons are strongly damped. Heat then also shifts their frequencies, which is left out, and can change the value by a third or more.", "In its harmonic spectrum, by frozen waves, a mode at Γ or on the zone's boundary is too soft, beside the calculation's noise, to be sure of its frequency or that it's real."]}, "run_times": {"this_property": ["Drawing of randomly displaced supercells: 2 s on 4 vCPUs (AMD EPYC).", "r²SCAN+rVV10 single point, 90 runs: from 33 s (48 atoms, 18 k-points) to 2.7 min (80 atoms, 20 k-points) on 16 vCPUs (AMD EPYC), summing to 1.9 h.", "phono3py and FourPhonon, phonon Boltzmann transport with three-phonon scattering and randomly sampled four-phonon processes, after a fit of force constants to given forces (16 atoms, 441 three-phonon q-points): 2.3 min on 16 vCPUs (AMD EPYC).", "Together these used 31 vCPU-hours."]}}